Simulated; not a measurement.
{"series": "Knocking Cl, kicked with any ligands of its own, off bare Ge(100), with buckled dimers (p(2×2)), along the normal, after a modification (6 in the cell, or 4.7 per nm²)", "what_changes": "the modifier, and with it the site", "about": "These values are gathered from the members' own records, and the series may have further members that aren't given here. A pair of members is compared in the methods that have both. The methods disagree on it if two put it in opposite orders, each by more than any stated margin, and it's otherwise too close to tell if one is within that margin. Signs are counted likewise. A percentage is null where the mean size is within the margin. Agreement between methods doesn't show that they're right.", "quantities": [{"quantity": "the least kick that takes it off, in eV", "methods_and_checks": ["Molecular dynamics in r²SCAN in VASP, on few k-points, with each threshold found to within 3%. Where surfaces are compared, each has one site, chosen for its few bonds to the host, and beside a foreign atom if any is. It needn't be the easiest site. A group's atoms all get the same velocity, and the threshold for a recoil of just one of them could be quite different. A sample was searched again in other functionals. Three thresholds in r²SCAN were checked against electron-beam damage. A threshold's largest part is the energy to free an atom, which was checked by 24 elements' cohesive energies, without zero-point or spin–orbit terms. In r²SCAN those are a mean of 0.36 eV (6%) off, and the differences between elements 0.51 eV (25%), of which 94% have the right sign. The three thresholds meet the marks that were set beforehand, but those differences miss theirs, of 20%, so a comparison between elemental solids is rough."], "members": [{"member": "added Cl: Cl from atom 74, with 1 bond to Ge", "r²SCAN": 3.97}, {"member": "added HCl: Cl from atom 83, with 1 bond to Ge", "r²SCAN": 4.06}]}, {"quantity": "the frozen removal energy, in eV", "methods_and_checks": ["In VASP, on few k-points. The energy to take the kicked atoms far away with every atom frozen, theirs and the slab's, as single points on the r²SCAN structure. The slab and the free atoms are each neutral, and each the lowest that a few starting spins led to. The other methods start from r²SCAN's electronic states, and only rVV10 has long-range dispersion. Nothing relaxes, so it's more than a desorption energy. It can't be measured."], "members": [{"member": "added Cl: Cl from atom 74, with 1 bond to Ge", "r²SCAN": 3.54, "r²SCAN+rVV10": 3.65, "PBEsol": 3.79, "RPBE": 3.28, "HSE06": 3.53}, {"member": "added HCl: Cl from atom 83, with 1 bond to Ge", "r²SCAN": 3.69, "r²SCAN+rVV10": 3.8, "PBEsol": 3.97, "RPBE": 3.44, "HSE06": 3.7}], "agreement": {"margin": 0.1, "all methods": {"on_each_member's_sign": {"agree": 2, "disagree": 0}, "on_each_pair's_order": {"agree": 1, "disagree": 0}}, "r²SCAN+rVV10 against r²SCAN": {"on_each_member's_sign": {"agree": 2, "disagree": 0}, "on_each_pair's_order": {"agree": 1, "disagree": 0}, "mean_difference": 0.11, "mean_absolute_difference_as_percent_of_the_mean_size": 3.0, "mean_absolute_difference_in_changes_between_members_as_percent_of_their_mean_size": 0.0}, "PBEsol against r²SCAN": {"on_each_member's_sign": {"agree": 2, "disagree": 0}, "on_each_pair's_order": {"agree": 1, "disagree": 0}, "mean_difference": 0.265, "mean_absolute_difference_as_percent_of_the_mean_size": 7.3, "mean_absolute_difference_in_changes_between_members_as_percent_of_their_mean_size": 20.0}, "RPBE against r²SCAN": {"on_each_member's_sign": {"agree": 2, "disagree": 0}, "on_each_pair's_order": {"agree": 1, "disagree": 0}, "mean_difference": -0.255, "mean_absolute_difference_as_percent_of_the_mean_size": 7.1, "mean_absolute_difference_in_changes_between_members_as_percent_of_their_mean_size": 6.7}, "HSE06 against r²SCAN": {"on_each_member's_sign": {"agree": 2, "disagree": 0}, "on_each_pair's_order": {"agree": 1, "disagree": 0}, "mean_difference": 0.0, "mean_absolute_difference_as_percent_of_the_mean_size": 0.3, "mean_absolute_difference_in_changes_between_members_as_percent_of_their_mean_size": 13.3}}}]}